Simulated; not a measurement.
{"formula": "LiTiO2", "space_group": "Fddd", "property": "altermagnetism and spin splitting", "method": {"name": "r²SCAN+U (U = 1.4 eV on Ti)", "program": "dft", "known_error": "Its classing of a given order agreed with a second analysis for all 137 antiferromagnets in our tests, so it is as sure as the calculated order and structure."}, "notes": ["These values belong to the calculated collinear order, which may well not be the real one, and another order would have others.", "In the calculated order, spins are opposed in half of the Ti–Ti pairs at 2.99 Å and in all at 4.08 Å. The real crystal's pattern can be another.", "The remaining notes are on the crystal's structure and ground state.", "r²SCAN+U can choose the wrong magnetic order, or give one to a crystal that really has none.", "A U can give moments to a compound with one d electron that really has none, as it does the metal SrVO₃, and VO₂, whose ions really pair.", "With a U, an order of the d orbitals can distort a crystal far more than it really does."], "structure": {"origin_choice": 2, "cell": {"a": 5.734, "b": 5.816, "c": 8.749}, "sites": [["Li", "8a", 0.125, 0.125, 0.125], ["Ti", "8b", 0.125, 0.125, 0.625], ["O", "16g", 0.125, 0.125, 0.3836]], "relaxed_in": "r²SCAN+U (U = 1.4 eV on Ti)", "starting_structure": "a calculated one from the Materials Project"}, "values": {"is_altermagnet": false, "largest_spin_moment_within_a_sphere_μB": 0.65}, "ground_state": {"method": "r²SCAN+U", "program": "dft", "energy_above_hull_meV_per_atom": 7, "magnetic_order": "antiferromagnetic"}, "notes_on_the_results": {"notes": ["It isn't an altermagnet, since a translation takes one spin's atoms to the other's, which makes the two spins' bands the same at every k-point. None of the orders that were searched is one.", "The remaining notes are on the crystal's structure and ground state.", "The crystal's relaxation began in space group I4_1/amd with 8 atoms in the primitive cell, and didn't keep that symmetry.", "The crystal lies 7 meV per atom above another structure of this formula, one from the Materials Project in space group C2/c."]}}